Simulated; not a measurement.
{"formula": "ErSF", "space_group": "P4/nmm", "property": "vacancy", "of": {"defect": "S vacancy", "charge": 0}, "method": {"name": "r²SCAN supercell, relaxed in a fixed cell", "program": "our DFT code", "known_error": "In 25 pure metals the vacancy's energy was 0.3 eV from the measured one on average and up to 1.1 eV off, and five vacancies other than O's in compounds with a gap were 0.2 to 1.1 eV too low; no alloy or metallic compound was checked, and of magnetic compounds only two oxides, whose O vacancies were 0.3 and 0.9 eV too high."}, "notes": ["It is in a supercell of 60 atoms that repeats every 10.7 Å.", "The 4f electrons of Er are held in the core, so a vacancy's electrons or holes can't change their number here. If they do in the real crystal, the vacancy takes less energy.", "In the compound the chemical potential of S is at most its element's, and wherever it is lower, the vacancy costs less by as much.", "This functional tends to spread electrons that may really be localised, with a distortion and a deep level, and no starting structure was made to localise a single one.", "Only the neutral defect was calculated, though in a crystal with a gap a charged one may cost less.", "The remaining notes are on the crystal's structure and ground state.", "Er is calculated as trivalent, with its 4f electrons held in the core, so their moment and levels are left out. Its PAW file is pslibrary's, regenerated with an added f projector that was set by agreement with VASP.", "The gap in r²SCAN is typically 20 to 30% too narrow, by our tests."], "caution": "Some of these results are doubtful; see the notes after them.", "structure": {"origin_choice": 2, "cell": {"a": 3.722, "c": 6.759}, "sites": [["Er", "2c", 0.25, 0.25, 0.2258], ["S", "2c", 0.25, 0.25, 0.645], ["F", "2a", 0.75, 0.25, 0]], "relaxed_in": "r²SCAN", "starting_structure": "a measured one from the Crystallography Open Database"}, "values": {"formation_energy_with_its_atom_put_in_its_element_eV": 4.04, "the_same_with_no_atom_moved_eV": 4.46, "element_as": "orthorhombic S₈ (space group Fddd)", "change_of_net_moment_without_4f_moments_muB": 0.1}, "ground_state": {"method": "r²SCAN", "program": "our DFT code", "energy_above_hull_meV_per_atom": 0, "magnetic_order_without_4f_moments": "none"}, "notes_on_the_results": {"notes": ["The energy with no atom moved is rough, since it adds the gain by relaxing as found on the relaxation's coarser k-points.", "Relaxing moves the nearest atoms: 5 Er by under 0.01 Å; 4 F by 0.07 Å inwards; 4 S by 0.06 Å inwards.", "The crystal's gap in r²SCAN is 1.75 eV, and the vacancy leaves 2.0 electrons in the conduction band or near it. Electrons or holes crowd the band of so small a cell, and an estimate of that, 0.71 eV, has been taken off the energy. Even so, the vacancy's energy can lie 0.5 eV from a lone one's.", "The final run's finer k-points lowered the vacancy's energy by 0.17 eV, which is included. A learned potential (PET-OMat) gave DFT its first guess, and found no other low minimum by pushing the atoms around this vacancy.", "The remaining notes are on the crystal's structure and ground state.", "Learned potentials relaxed some other structures of this formula and put them higher, and DFT didn't calculate them, so one may still be lower."]}, "run_times": {"this_property": ["The learned potential PET-OMat, relaxations of a supercell with a vacancy (59 atoms, 1 defect position): 29 s on 16 vCPUs (AMD EPYC).", "Our DFT code, r²SCAN relaxation in a fixed cell, 3 runs (2×2×2 k-mesh): from 14 s (60 atoms, 4 steps) to 28 s (59 atoms, spin-polarised, 2 steps) on 16 vCPUs (AMD EPYC), summing to 59 s.", "Our DFT code, r²SCAN single point, 4 runs (59 atoms, spin-polarised): from 15 s (2×2×2 k-mesh) to 39 s (16 k-points) on 16 vCPUs (AMD EPYC), summing to 88 s.", "Our DFT code, r²SCAN single point, 2 runs (6 atoms): 6 s (80 k-points) and 6 s (160 k-points) on 4 vCPUs (AMD EPYC).", "Together these used 48 vCPU-minutes.", "Its runs, timed or not, include those on the perfect crystal, but not any shared ones behind its element's energy."]}}